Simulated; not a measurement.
{"formula": "Y2ScPd", "space_group": "P4/mmm", "property": "relaxed structure and formation energy", "method": {"name": "r²SCAN", "program": "dft", "known_error": "On alloys and other crystals with few anions or none in our tests, it missed measured formation enthalpies by 0.05 eV per atom and volumes by 1.5% on average. Its competing phases and elements may have used any of our builds. Put on one zero, their energies agreed within 0.13 meV per atom in nine of ten, but about one magnetic run in fifty ended in another state."}, "notes": ["A learned potential took the relaxation's first steps, and DFT finished it. No distortion of lower symmetry was looked for, except any that an order of spins or orbitals brings, so the crystal may be unstable against one.", "The hull is built from a list of measured and predicted phases of these elements, in the same method. Most of those were relaxed by a learned potential and then loosely by DFT, which in a few left the potential's cell as it was.", "In our tests the cohesive energies of 22 transition metals missed by 0.4 eV per atom on average, and a compound carries its elements' errors in proportion.", "The states at the Fermi level are averaged over about 0.1 eV.", "The formation energy is relative to hcp Y (ferromagnetic in r²SCAN, unlike the real metal; the moments lower that metal by about 40 meV per Y atom), hcp Sc (ferromagnetic in r²SCAN, unlike the real metal; the moments lower that metal by about 40 meV per Sc atom) and fcc Pd (ferromagnetic in r²SCAN, unlike the real metal; the moments lower that metal by about 10 meV per Pd atom).", "Our list of phases has no other structure of this formula, so none was compared.", "r²SCAN can give a metal moments that are too large, or that the real one lacks, and can choose the wrong order."], "structure": {"cell": {"a": 3.537, "c": 8.186}, "sites": [["Y", "2g", 0, 0, 0.2934], ["Sc", "1c", 0.5, 0.5, 0], ["Pd", "1d", 0.5, 0.5, 0.5]], "relaxed_in": "r²SCAN", "before_relaxation": {"source": "a calculated one from the Alexandria database", "space_group": "P4/mmm", "cell": {"a": 3.595, "c": 7.756}, "sites": [["Y", "2g", 0, 0, 0.283], ["Sc", "1c", 0.5, 0.5, 0], ["Pd", "1d", 0.5, 0.5, 0.5]]}}, "values": {"formation_energy_eV_per_atom": -0.393, "energy_above_hull_meV_per_atom": 98, "cohesive_energy_eV_per_atom": 4.49, "band_gap_eV": 0.0, "states_at_fermi_level_per_eV_per_atom": 0.77, "unenhanced_sommerfeld_coefficient_mJ_per_K2_per_mol_of_atoms": 1.81, "density_g_per_cm3": 5.34, "volume_Å3_per_atom": 25.61, "magnetic_order": "ferromagnetic", "kind_of_order_is_decided_in_this_method": true, "net_moment_μB_per_formula_unit": 1.89, "dimensions_of_bonding": 3, "is_polar": false, "nearest_neighbours_Å": {"Y–Pd": 3.02, "Y–Sc": 3.47}, "neighbours": {"Y": "4 Pd at 3.02 Å, 5 Y (1 at 3.38 and 4 at 3.54 Å) and 4 Sc at 3.47 Å", "Sc": "8 Y at 3.47 Å and 4 Sc at 3.54 Å [cuboctahedron]", "Pd": "8 Y at 3.02 Å and 4 Pd at 3.54 Å"}, "lowest_mixture_of_other_formulas": [{"formula": "YScPd", "space_group": "Pnma", "share_of_atoms": 0.75, "formation_energy_eV_per_atom": -0.655, "structure_is_by_analogy": true}, {"formula": "Y", "share_of_atoms": 0.25}], "energy_above_that_mixture_meV_per_atom": 98}, "run_times": {"relaxation_and_ground_state": ["The learned potential PET-MAD, first guess at the structure, which DFT may not use (4 atoms): 12 s on 4 vCPUs (AMD EPYC).", "r²SCAN single point, 8 runs: from 6 s (4 atoms, 432 k-points, light settings) to 58 s (8 atoms, 216 k-points, spin-polarised, light settings) on 4 vCPUs (Intel Xeon), summing to 3.2 min.", "r²SCAN single point, 3 runs (spin-polarised): from 38 s (16 atoms, 128 k-points, light settings) to 50 s (8 atoms, 1,014 k-points) on 16 vCPUs (Intel Xeon), summing to 2.2 min.", "r²SCAN relaxation (4 atoms, 384 k-points, spin-polarised, 5 steps): 22 s on 4 vCPUs (Intel Xeon).", "r²SCAN relaxation (4 atoms, 2,028 k-points, spin-polarised, 4 steps): 21 s on 16 vCPUs (Intel Xeon).", "r²SCAN single point, 2 runs (8 atoms, spin-polarised, light settings): 37 s (243 k-points) and 43 s (216 k-points) on 4 vCPUs (Intel Xeon).", "r²SCAN single point with band energies (4 atoms, 2,028 k-points, bands at 205 k-points, spin-polarised): 19 s on 16 vCPUs (Intel Xeon).", "Together these used 66 vCPU-minutes."]}}